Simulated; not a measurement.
{"formula": "Yb2O2S", "space_group": "P-3m1", "property": "electric field gradients and quadrupole couplings", "method": {"name": "r²SCAN", "program": "dft", "known_error": "In our tests on 74 crystals, none a known magnet or with a U, 83 quadrupole couplings lay typically 10% from the measured ones, but small ones can be far off, and in four salts with nearly degenerate d orbitals Fe's Mössbauer splittings were mostly 1.6 to 3 times too large."}, "notes": ["The gradients are for atoms at rest. Vzz is the tensor's principal value of largest size. A coupling is the size of eQVzz/h, for the isotope's tabulated quadrupole moment Q (Stone, IAEA, INDC(NDS)-0833, 2021).", "Spin–orbit coupling is left out, which can move the gradients at and beside Yb. In our tests it moved some heavy elements' by next to nothing, and Bi's in Bi₂Se₃ by over half.", "The gradients are those of the magnetic state, whose order, uneven filling of the orbitals or slight distortion can give a site a gradient or an asymmetry that the structure's symmetry forbids. Where it makes a site's atoms differ, the largest is given. An NQR line leaves out the hyperfine field of that order, which would split it.", "The remaining notes are on the crystal's structure and ground state.", "r²SCAN binds trivalent Yb too weakly, by about 0.6 eV for each Yb atom beyond its usual error, and divalent YbCl₂ by 0.4, in our tests against measurement. It also puts Yb's filled 4f levels too high, which narrows the gap of a compound of divalent Yb or closes it.", "The ground state's two gaps alone don't show whether spin–orbit coupling has inverted the bands.", "Beside the open 4f shell of trivalent Ce, Eu or Yb, the gap in r²SCAN usually opens at the 4f levels, and was 4 to 8 times too narrow in our tests on five oxides.", "r²SCAN can choose the wrong magnetic order, or give one to a crystal that really has none."], "caution": "The crystal's structure or ground state is in some doubt; see the notes after the results.", "structure": {"cell": {"a": 3.726, "c": 6.475}, "sites": [["Yb", "2d", "1/3", "2/3", 0.2822], ["O", "2d", "1/3", "2/3", 0.6296], ["S", "1a", 0, 0, 0]], "relaxed_in": "r²SCAN", "starting_structure": "a calculated one from the Materials Project"}, "values": {"sites": {"Yb": {"Vzz_1e21_V_per_m2": null}, "O": {"Vzz_1e21_V_per_m2": -1.55, "asymmetry": 0.0, "Vzz_axis": "along c (towards a neighbouring Yb)", "isotope": "17O", "quadrupole_coupling_size_MHz": 0.962, "highest_NQR_line_MHz": 0.289}, "S": {"Vzz_1e21_V_per_m2": 4.3, "asymmetry": 0.0, "isotope": "33S", "quadrupole_coupling_size_MHz": 7.21, "highest_NQR_line_MHz": 3.61}}}, "ground_state": {"method": "r²SCAN", "program": "dft", "energy_above_hull_meV_per_atom": 0, "magnetic_order": "antiferromagnetic", "kind_of_order_is_decided_in_this_method": false}, "notes_on_the_results": {"notes": ["In 10²¹ V/m², Vzz comes out as +4.2 (asymmetry 0.00) at Yb. That isn't given as a value, since the f shell may be partly filled, and this calculation can't be relied on for which of its orbitals are filled.", "By Löwdin's projections, O's p orbital along the axis of Vzz holds 1.67 electrons, and the two across it 1.65 each on average. These counts move charge from anions to cations, so they compare only between sites with like neighbours, and to about 0.03 electron. In our tests an imbalance of under 0.2 electron followed the gradient poorly.", "The remaining notes are on the crystal's structure and ground state.", "The magnetic order is undecided, since the lowest states are too close to rank with confidence."]}, "run_times": {"this_property": ["r²SCAN single point with electric field gradients, 2 runs (10 atoms, spin-polarised): 26 s (1,445 k-points) and 50 s (3,388 k-points) on 16 vCPUs (AMD EPYC).", "r²SCAN single point (10 atoms, 676 k-points, spin-polarised): 19 s on 16 vCPUs (AMD EPYC).", "Together these used 25 vCPU-minutes."]}}